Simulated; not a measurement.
{"formula": "Y3BiO7", "space_group": "Cmcm", "property": "Seebeck coefficient against doping and temperature", "of": {"carriers": "electrons"}, "method": {"name": "Boltzmann equation at a constant relaxation time, on r²SCAN's bands with spin–orbit coupling", "program": "The DFT code and BoltzTraP2 26.3.1", "known_error": "In our only tests with gaps over 1 eV in r²SCAN, on three oxides and TiCoSb, whose gaps reach 2.2 eV, it fell short of all 14 measured coefficients, typically by a third."}, "notes": ["BoltzTraP2 interpolated the bands from 107 k-points that symmetry leaves distinct, and misses further points near the edges by about 1 meV.", "Each mass is that of one parabolic band with as many electrons and the same conductivity or Seebeck coefficient.", "The values without an axis are for grains of all orientations side by side.", "While one sign of carrier conducts, the coefficient depends on how the relaxation time changes with energy, and not on its length. The second set of values has scattering in proportion to the density of states, which in doped crystals missed measurements by more, nearly always falling short, and sometimes had the wrong sign.", "The highest power factor is sought among the dopings of 10¹⁷ to 10²¹ per cm³ that give the coefficient the carriers' own sign, and leave the Fermi level within 0.5 eV of the gap.", "Doping only moves the Fermi level in the static crystal's bands, which is crude at 10²¹ per cm³. Phonon drag and polarons are left out, and whether the crystal can be so doped or so heated isn't calculated.", "The remaining notes are on the crystal's structure and ground state.", "The gap in r²SCAN is typically 20 to 30% too narrow, by our tests."], "caution": "The crystal's structure or ground state is in some doubt; see the notes after the results.", "structure": {"cell": {"a": 7.518, "b": 10.638, "c": 7.605}, "sites": [["Y", "4a", 0, 0, 0], ["Y", "8g", 0.2339, 0.2644, 0.25], ["Bi", "4b", 0, 0.5, 0], ["O", "4c", 0, 0.1372, 0.25], ["O", "4c", 0, 0.4169, 0.25], ["O", "4c", 0, 0.8689, 0.25], ["O", "16h", 0.2073, 0.3736, 0.53]], "relaxed_in": "r²SCAN", "starting_structure": "a calculated one from the Alexandria database"}, "values": {"net_doping_per_cm3": [1e+18, 1e+19, 1e+20, 1e+21], "seebeck_coefficient_microvolt_per_K": {"300 K": [-444, -251, -93, -25], "600 K": [-540, -343, -162, -47], "900 K": [-598, -400, -212, -68]}, "seebeck_coefficient_with_scattering_by_density_of_states_microvolt_per_K": {"300 K": [-388, -198, -53, 4], "600 K": [-478, -282, -105, 7], "900 K": [-531, -334, -146, -2]}, "seebeck_coefficient_by_axis_microvolt_per_K": {"a": {"300 K": [-444, -251, -92, -20], "600 K": [-538, -341, -160, -38], "900 K": [-593, -396, -206, -53]}, "b": {"300 K": [-446, -252, -95, -24], "600 K": [-542, -346, -165, -47], "900 K": [-600, -403, -214, -66]}, "c": {"300 K": [-443, -250, -92, -30], "600 K": [-539, -342, -162, -55], "900 K": [-601, -403, -216, -86]}}, "conductivity_over_relaxation_time_1e18_per_ohm_m_s": {"300 K": [0.038, 0.38, 3.4, 21], "600 K": [0.034, 0.34, 3.1, 19], "900 K": [0.029, 0.29, 2.7, 17]}, "conductivity_over_relaxation_time_by_axis_1e18_per_ohm_m_s": {"a": {"300 K": [0.041, 0.4, 3.6, 20], "600 K": [0.036, 0.35, 3.3, 19], "900 K": [0.031, 0.3, 2.8, 17]}, "b": {"300 K": [0.039, 0.39, 3.5, 22], "600 K": [0.035, 0.35, 3.3, 21], "900 K": [0.031, 0.31, 2.9, 19]}, "c": {"300 K": [0.035, 0.35, 3.1, 20], "600 K": [0.031, 0.3, 2.8, 18], "900 K": [0.027, 0.26, 2.5, 17]}}, "fermi_level_above_the_conduction_band_bottom_eV": {"300 K": [-0.07, 0.0, 0.1, 0.38], "600 K": [-0.2, -0.07, 0.07, 0.36], "900 K": [-0.35, -0.17, 0.03, 0.33]}, "conductivity_mass_in_electron_masses": {"300 K": [0.73, 0.74, 0.82, 1.4], "600 K": [0.83, 0.84, 0.91, 1.5], "900 K": [0.96, 0.97, 1.0, 1.6]}, "seebeck_mass_in_electron_masses": {"300 K": [0.68, 0.69, 0.71, 0.83], "600 K": [0.71, 0.72, 0.74, 0.79], "900 K": [0.75, 0.75, 0.77, 0.78]}, "highest_power_factor_over_relaxation_time_1e10_W_per_m_K2_s": {"300 K": 3.2, "600 K": 8.3, "900 K": 13}, "doping_at_that_power_factor_per_cm3": {"300 K": 5e+19, "600 K": 1e+20, "900 K": 2e+20}, "seebeck_coefficient_at_that_power_factor_microvolt_per_K": {"300 K": -138, "600 K": -142, "900 K": -154}, "gap_of_these_bands_eV": 1.95}, "ground_state": {"method": "r²SCAN", "program": "dft", "energy_above_hull_meV_per_atom": 11, "magnetic_order": "none"}, "notes_on_the_results": {"notes": ["The bands have a gap of 1.95 eV, against a gap of 1.92 eV without spin–orbit coupling.", "Within 0.3 eV of their bottom, the conduction bands have minima at Γ (one valley).", "The remaining notes are on the crystal's structure and ground state.", "The crystal lies 11 meV per atom above another structure of this formula, one built by analogy with a form of Tb₃SbO₇, in space group P-1."]}, "run_times": {"this_property": ["r²SCAN+SOC single point with band energies, 3 runs (22 atoms, 36 k-points): from 17 s (bands at 13 k-points) to 43 s (bands at 102 k-points) on 16 vCPUs (AMD EPYC), summing to 85 s.", "BoltzTraP2, band interpolation and Boltzmann transport (22 atoms, 12 bands, 107 irreducible k-points): 4 s on 4 vCPUs (AMD EPYC).", "BoltzTraP2, band interpolation and search for valleys (22 atoms, 12 bands, 107 irreducible k-points): 3 s on 4 vCPUs (AMD EPYC).", "Together these used 23 vCPU-minutes."]}}